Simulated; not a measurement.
{"formula": "Ba3Zr2S7", "space_group": "P4_2/mnm", "property": "lattice thermal conductivity", "of": {"temperature_K": 300}, "method": {"name": "the phonons' Boltzmann equation with three-phonon, four-phonon and isotope scattering, and wave-like tunnelling between branches, on forces from r²SCAN+rVV10", "program": "The DFT code, phono3py 4.13 and FourPhonon 1.3, with our own scripts for the force constants", "known_error": "In our test of r²SCAN near 300 K on 7 crystals with such strongly damped phonons, it was typically a factor of 1.4 from the measured value, and mostly too low."}, "notes": ["The conductivity is a mean over directions, for the perfect lattice as it is at 0 K, whether or not that survives to this temperature.", "The force constants were fitted to the forces in 30 randomly displaced supercells, with Born charges found by perturbation theory with r²SCAN.", "The strongest bonds set the cubic forces' share, which says little of a loosely held atom.", "The carriers' medians are weighted by the heat that each mode carries, and that of the free path needn't be the product of the other two. These medians follow whichever modes still carry the heat, so more scattering can raise them.", "Branches are counted from the lowest at each wavevector.", "The phonons' mesh has 75 wavevectors, and a listed mode's share of the heat is that of all its equivalent wavevectors together. The modes nearest Γ also stand for the longer waves that the mesh misses, so their shares, and those of the lowest frequencies, depend on the mesh.", "Tunnelling between branches is in the conductivity, and is left out of the shares of the heat and of the medians.", "An element's sites are numbered in the order in which the structure lists them.", "Wavevectors q are in the reciprocal axes of the conventional cell."], "caution": "Some of these results are doubtful; see the notes after them.", "values": {"conductivity_W_per_m_K": 1.0, "conductivity_by_axis_W_per_m_K": {"a": 1.2, "b": 1.2, "c": 0.68}, "isotopically_pure_conductivity_W_per_m_K": 1.1, "conductivity_in_100_nm_grains_W_per_m_K": 1.0, "conductivity_by_axis_within_one_100_nm_grain_W_per_m_K": {"a": 1.2, "b": 1.2, "c": 0.58}, "frequency_below_which_heat_is_carried_in_100_nm_grains_cm-1": {"50%": 116, "90%": 218}, "percent_of_heat_by_the_lowest_three_branches_in_100_nm_grains": 18, "lattice_thermal_diffusivity_mm2_per_s": 0.72, "isochoric_heat_capacity_MJ_per_m3_K": 1.45, "heat_carriers": {"median_free_path_nm": 2.5, "median_speed_km_per_s": 2.1, "median_lifetime_ps": 0.81, "percent_of_heat_capacity_that_carries_half_the_heat": 3.2}, "frequency_below_which_heat_is_carried_cm-1": {"50%": 101, "90%": 211}, "percent_of_heat_by_frequency_cm-1": {"0 to 25": 18, "25 to 50": 18, "50 to 75": 4, "75 to 100": 9, "100 to 125": 6, "125 to 150": 10, "150 to 175": 14, "175 to 200": 9, "200 to 225": 3, "225 to 250": 4, "over 250": 5}, "percent_of_heat_by_branch": {"1": 8, "2": 8, "3": 6, "4": 2, "5": 8, "6": 1, "7 to 144": 68}, "modes_that_carry_the_most_heat": [{"branch": 5, "at": "q = (0, 0, 1/3)", "equivalent_wavevectors": 2, "frequency_cm-1": 22, "speed_km_per_s": 5.0, "lifetime_ps": 22, "percent_of_heat": 6.3}, {"branch": 1, "at": "q = (1/5, 0, 0)", "equivalent_wavevectors": 4, "frequency_cm-1": 20, "speed_km_per_s": 1.9, "lifetime_ps": 14, "percent_of_heat": 3.4}, {"branch": 78, "at": "q = (2/5, 1/5, 1/3)", "equivalent_wavevectors": 16, "frequency_cm-1": 151, "speed_km_per_s": 5.8, "lifetime_ps": 0.77, "percent_of_heat": 3.3}, {"branch": 1, "at": "q = (0, 0, 1/3)", "equivalent_wavevectors": 2, "frequency_cm-1": 10, "speed_km_per_s": 2.2, "lifetime_ps": 48, "percent_of_heat": 2.7}, {"branch": 2, "at": "q = (0, 0, 1/3)", "equivalent_wavevectors": 2, "frequency_cm-1": 10, "speed_km_per_s": 2.2, "lifetime_ps": 48, "percent_of_heat": 2.7}, {"branch": 3, "at": "q = (1/5, 0, 1/3)", "equivalent_wavevectors": 8, "frequency_cm-1": 30, "speed_km_per_s": 2.1, "lifetime_ps": 4.7, "percent_of_heat": 2.4}, {"branch": 75, "at": "q = (2/5, 1/5, 1/3)", "equivalent_wavevectors": 16, "frequency_cm-1": 145, "speed_km_per_s": 4.3, "lifetime_ps": 0.81, "percent_of_heat": 1.8}, {"branch": 2, "at": "q = (1/5, 1/5, 0)", "equivalent_wavevectors": 4, "frequency_cm-1": 29, "speed_km_per_s": 2.0, "lifetime_ps": 9.2, "percent_of_heat": 1.8}], "heat_capacity_weighted_anharmonic_linewidth_percent_of_frequency": 6.5, "cubic_forces_at_classical_thermal_displacements_percent_of_harmonic": 18, "four_phonon_percent_of_heat_carrying_phonons_scattering": 13, "tunnelling_percent_of_conductivity": 45}, "measured": ["The measured thermal conductivity of the lattice is 0.45 ± 0.07 W/(m K), along c, at room temperature, by time-domain thermoreflectance, on a single crystal (Hoque et al., arXiv:2312.02534, 2023).", "The measured thermal conductivity of the lattice is 1.06 ± 0.14 W/(m K), in the basal plane, at room temperature, by time-domain thermoreflectance, on a single crystal (Hoque et al., arXiv:2312.02534, 2023).", "Defects scatter too, so a real sample's value tends to lie below a perfect crystal's.", "Measured: thermal conductivity 1.06 W/(m K) (in the basal plane, 295 K).", "Measured: thermal conductivity 0.45 W/(m K) (along c, 295 K, time-domain thermoreflectance)."], "structure": {"cell": {"a": 7.094, "c": 25.373}, "sites": [["Ba", "4f", 0.2455, 0.2455, 0], ["Ba", "8j", 0.2624, 0.2624, 0.1813], ["Zr", "8j", 0.2506, 0.2506, 0.4002], ["S", "4e", 0, 0, 0.1111], ["S", "4e", 0, 0, 0.4176], ["S", "4g", 0.2087, 0.7913, 0], ["S", "8h", 0, 0.5, 0.0956], ["S", "8j", 0.2174, 0.2174, 0.3019]], "relaxed_in": "r²SCAN+rVV10", "starting_structure": "a measured one from the Crystallography Open Database"}, "ground_state": {"method": "r²SCAN+rVV10", "program": "dft", "energy_above_hull_meV_per_atom": 0, "magnetic_order": "none"}, "notes_on_the_results": {"notes": ["The conductivity would be 9% higher without four-phonon scattering, and unchanged in the relaxation-time approximation.", "The grains' walls are taken to scatter every phonon. The conductivity in grains includes 0.47 W/(m K) of tunnelling, which was calculated again with the walls' scattering added to the modes' widths. The values by axis within one grain include tunnelling.", "Tunnelling isn't calculated again for the mean values without four-phonon scattering and with one isotope of each element, but is held at 0.47 W/(m K).", "By the fitted force constants, the lowest optical mode at Γ is 24 cm⁻¹, moving the atoms mostly perpendicular to c, with 51% of its kinetic energy on Ba (27% on Ba1 and 23% on Ba2), 26% on S and 24% on Zr; and the lowest mode of the waves that double the cell, at Z, is 14 cm⁻¹, moving the atoms mostly perpendicular to c, with 51% of its kinetic energy on Ba (34% on Ba2 and 18% on Ba1), 26% on S and 23% on Zr. Under 40 cm⁻¹ the fit can be off by tens of cm⁻¹, and can hide a weak instability. A mode can be low because its atoms are heavy, so these shares needn't show which atom is held most loosely.", "At 300 K its phonons are strongly damped. Heat then also shifts their frequencies, which is left out, and can change the value by a third or more.", "A separate calculation of its harmonic spectrum, by frozen waves, found no imaginary mode at its own wavevectors.", "The remaining notes are on the crystal's structure and ground state.", "At its size, the gap in r²SCAN+rVV10 is typically 20 to 40% too narrow, by our tests, and can be under half the real one."]}, "run_times": {"this_property": ["Drawing of randomly displaced supercells: 4 s on 4 vCPUs (Intel Xeon).", "r²SCAN+rVV10 single point, 34 runs: from 24 s (144 atoms, 2 k-points) to 2.5 min (240 atoms, 4 k-points) on 16 vCPUs (AMD EPYC), summing to 39 min.", "r²SCAN DFPT permittivity and Born charges with their ground state (48 atoms, 18 k-points, further k-points of its own for the field's response): 3.0 min on 16 vCPUs (AMD EPYC).", "phono3py and FourPhonon, phonon Boltzmann transport with three-phonon scattering and randomly sampled four-phonon processes, after a fit of force constants to given forces (48 atoms, 75 three-phonon q-points): 8.3 min on 16 vCPUs (AMD EPYC).", "Together these used 13 vCPU-hours."]}}